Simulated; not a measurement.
{"formula": "NiZnSb", "space_group": "F-43m", "property": "Raman spectrum", "method": {"name": "harmonic modes at Γ, from force constants by perturbation theory in r²SCAN", "program": "The DFT code, with our own scripts for the modes and their symmetries", "known_error": "In our tests on 8 metals, half of 23 measured Raman lines were met within 2.1%, but three were 13 to 15% off."}, "notes": ["Only a few kinds of bond are examined in naming a mode's motion, so it may also stretch others.", "The lines' areas aren't calculated.", "The k-points can move a metal's low modes far: in our tests a denser mesh raised one by half in one metal, and made a large imaginary one real in another.", "The values leave out spin–orbit coupling."], "caution": "Some of these results are doubtful; see the notes after them.", "values": {"lines_allowed_by_symmetry": 2, "strongest_line_cm-1": null, "strongest_line_percent_of_area": null, "strongest_line_efficiency_1e-9_per_cm_per_sr": null, "total_efficiency_1e-9_per_cm_per_sr": null, "lines": [{"frequency_cm-1": 139, "symmetry": "T2", "kinetic_energy_and_motion": "Zn 70%, Sb 29%"}, {"frequency_cm-1": 210, "symmetry": "T2", "kinetic_energy_and_motion": "Ni 75%, Sb 22%; stretches Ni–Sb"}], "optical_modes_by_where_symmetry_allows_them": {"Raman and infrared": "2T2"}}, "structure": {"cell": {"a": 5.882}, "sites": [["Ni", "4a", 0, 0, 0], ["Zn", "4c", 0.25, 0.25, 0.25], ["Sb", "4d", 0.75, 0.75, 0.75]], "relaxed_in": "r²SCAN", "starting_structure": "a calculated one from the Materials Project"}, "ground_state": {"method": "r²SCAN", "program": "dft", "energy_above_hull_meV_per_atom": 0, "magnetic_order": "none"}, "notes_on_the_results": {"notes": ["In r²SCAN the crystal has no gap, so any laser would be in resonance.", "A separate calculation of its harmonic spectrum, by frozen waves, found no imaginary mode at its own wavevectors."]}, "run_times": {"this_property": ["r²SCAN DFPT Γ-point phonons with their ground state (3 atoms, 16×16×16 k-mesh): 1.9 min on 16 vCPUs (AMD EPYC)."]}}